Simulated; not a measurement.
{"material": "Cmcm Fe₃Al₂Si₄(010) on P6₃/mmc RhTe(10-10)", "family": "joints between two conductors", "design": {"substrate": "RhTe", "film": "Fe3Al2Si4", "fit": 1}, "method": "One abrupt interface between two stoichiometric slabs in vacuum, at 0 K, with the film strained to the substrate. Indices are on the axes of each space group's standard setting. Each crystal was relaxed beforehand in r²SCAN+rVV10 in VASP. The learned potential PET-MAD ranked its faces and endings, and with D3 chose the arrangement, and but for magnetic metals and some other magnets set the film's thinning and inner displacements and each slab's far face, which DFT holds as they are. r²SCAN+rVV10 in our DFT code (PAW, 480 eV, dipole correction) relaxed up to 6 Å on each side of the interface, and the same atoms of each slab alone, for up to three pairs of endings. The values are those of the pair with the highest work of separation less the cost of its two cuts, which is the potential's less what the bare slabs gain in DFT.", "check_against_measurements": {"summary": "The works were compared with published values for 30 pairs. The 6 pairs of solid elements, whose values rest on estimated surface energies, were 0.27 J/m² off (root mean square), but the 24 of a metal on a carbide, nitride or boride, mostly measured as liquid drops and then raised by 28% (the median by which the solid metals' calculated surface energies exceed their liquids' measured surface tensions), were 1.3 J/m² too high on average, and their differences hardly beat predicting none (1.15 against 1.26 J/m²). The work functions of 41 faces, nearly all of elements, were 0.31 eV off, and 0.11 eV too low on average. Works between other compounds, and the distance, are unchecked. About a fifth of the library was added after this comparison: most of its magnets, ordered alloys and semimetals, every crystal of over 24 atoms, and those with Pr, Nd or a noble gas.", "properties": {"work of separation": {"bar": "missed, with an error in a change of 1.18 J/m², against a bar of 0.45 and 1.44 for predicting no change", "least_change_taken_as_resolved": "1.45 J/m²"}, "contact potential": {"bar": "missed, with an error in a change of 0.41 eV, against a bar of 0.30 and 0.82 for predicting no change", "least_change_taken_as_resolved": "0.45 eV"}}}, "warnings": ["Nothing tests how far the two crystals would react in time, or whether this interface could be grown. Other faces, endings or oxygen contents can give very different values."], "caution": "Some of these results are doubtful; see the notes after them.", "substrate": {"formula": "RhTe", "space_group": "P6_3/mmc", "lattice_lengths_A": [4.006, 4.006, 5.693], "face": "(10-10)", "cells_in_the_ending": 1, "outer_planes_before_relaxing": "Te, Rh₂ at 1.2 Å, Te at 2.3 Å", "on_the_relaxed_bare_face": "each element's outermost atom lies at a depth of 0.0 Å for Te and 1.2 Å for Rh", "bare_work_function_eV": 4.79}, "film": {"formula": "Fe3Al2Si4", "space_group": "Cmcm", "lattice_lengths_A": [3.621, 12.104, 9.961], "face": "(010)", "cells_in_the_ending": 1, "outer_planes_before_relaxing": "Al₂, Fe₃ at 1.1 Å, Si₂ at 1.5 Å, Si₂ at 2.3 Å", "on_the_relaxed_bare_face": "each element's outermost atom lies at a depth of 0.0 Å for Al, 1.1 Å for Fe and 1.5 Å for Si", "note": "The lattice lengths are the unstrained crystal's, and the bare levels the strained film's.", "bare_work_function_eV": 4.18}, "fit": "2 cells of Fe₃Al₂Si₄(010) on 3 of RhTe(10-10), with [100] along [1-21-3], in 68.4 Å² and 120 atoms; the film is strained by −1.3% and −3.9% in the plane and +2.3% along its normal", "values": {"work_of_separation_J_per_m2": 2.35, "shortest_distance_across_A": 2.38, "contact_potential_eV": -0.61}, "standard_errors": {}, "definitions": {"work_of_separation_J_per_m2": "The energy to part the interface into two relaxed slabs, with the film still strained.", "shortest_distance_across_A": "The shortest distance between an atom of the substrate and one of the film.", "contact_potential_eV": "The film's work function less the substrate's, on the bare faces that join."}, "search": ["the learned potential PET-MAD, with D3's dispersion, relaxed 30 placings of 3 pairs of endings, and has a work of separation of 2.50 J/m² for this one", "RhTe ends, before relaxing and in one cell of its face, in Te, Rh₂ at 1.2 Å, Te at 2.3 Å", "Fe₃Al₂Si₄ ends, before relaxing and in one cell of its face, in Al₂, Fe₃ at 1.1 Å, Si₂ at 1.5 Å, Si₂ at 2.3 Å"], "other_endings": ["in the same DFT with Fe₃Al₂Si₄ ending in Al₂Si, Fe₃ at 1.2 Å, Si₂ at 1.6 Å, Si₂ at 2.5 Å, which ranks 0.13 J/m² behind: contact potential −1.08 eV and work of separation 2.09 J/m², with a bare work function of 3.71 eV for Fe₃Al₂Si₄ and Si–Rh nearest across (its joined cell's furthest atom, of Rh, moved 1.33 Å; less sure, for a rearranged joined cell)", "in the same DFT with Fe₃Al₂Si₄ ending in Si, Al₂Si at 1.2 Å, Fe₃ at 2.4 Å, Si₂ at 2.7 Å, which ranks 0.33 J/m² behind: contact potential +0.16 eV and work of separation 1.98 J/m², with a bare work function of 4.96 eV for Fe₃Al₂Si₄ and Si–Rh nearest across (its joined cell's furthest atom, of Al, moved 1.88 Å; less sure, for a rearranged joined cell)"], "bonding": "shortest distance across 2.38 Å (Al–Rh, the film's atom first); contacts within 1.17 times their covalent radii and 0.7 Å of both atoms' shortest: Al–Rh 11.7 per nm² at 2.38–2.86 Å, Fe–Te 7.3 per nm² at 2.39–3.13 Å, Fe–Rh 4.4 per nm² at 2.78–3.16 Å, Al–Te 7.3 per nm² at 2.79–2.95 Å", "structure": {"cell_A": [[4.006, 5.693, 0.0], [-8.012, 5.693, 0.0], [0.0, 0.0, 40.32]], "symbols": "Te Rh Rh Te Te Rh Rh Te Te Rh Rh Te Te Rh Rh Te Te Rh Rh Te Te Rh Rh Te Te Rh Rh Te Te Rh Rh Te Te Rh Rh Te Te Rh Rh Te Te Rh Rh Te Te Rh Rh Te Si Si Al Al Fe Fe Fe Si Si Si Si Si Si Fe Fe Fe Al Al Si Si Al Al Fe Fe Fe Si Si Si Si Si Si Fe Fe Fe Al Al Si Si Al Al Fe Fe Fe Si Si Si Si Si Si Fe Fe Fe Al Al Si Si Al Al Fe Fe Fe Si Si Si Si Si Si Fe Fe Fe Al Al", "substrate_atoms": 48, "positions_from_the_learned_potential_A": [[-4.01, 7.11, 7.09], [-2.01, 5.74, 8.33], [-2.0, 8.49, 8.33], [-4.01, 4.27, 9.29], [-2.0, 7.12, 10.56], [-0.0, 5.69, 11.64], [-4.01, 2.85, 11.64], [-2.0, 9.96, 12.82], [-4.01, 7.12, 13.97], [-2.05, 5.66, 15.08], [-1.97, 8.6, 15.11], [-3.99, 4.28, 16.28], [-2.09, 7.14, 17.23], [-5.27, 5.98, 19.83], [-4.16, 8.37, 18.49], [-1.87, 9.13, 19.81], [-0.0, 1.42, 7.09], [-6.01, 5.74, 8.33], [-6.01, 8.49, 8.33], [-4.01, 9.96, 9.29], [-6.01, 7.12, 10.56], [-4.01, 5.69, 11.64], [-4.01, 8.54, 11.64], [2.0, 4.27, 12.82], [0.0, 1.42, 13.97], [-5.99, 5.71, 15.28], [1.99, 2.84, 15.11], [-4.04, 9.9, 16.31], [-6.14, 6.99, 17.57], [0.12, 1.64, 19.56], [-0.64, 4.27, 18.69], [1.91, 4.53, 19.35], [-0.0, 7.11, 7.09], [2.0, 5.74, 8.33], [-2.0, 2.79, 8.33], [-0.0, 4.27, 9.29], [2.0, 7.12, 10.56], [-4.01, 11.38, 11.64], [0.0, 2.85, 11.64], [-2.0, 4.27, 12.82], [0.0, 7.12, 13.97], [2.01, 5.68, 15.08], [-1.99, 2.82, 15.13], [0.02, 4.33, 16.14], [-1.98, 2.0, 17.87], [-0.35, 6.99, 19.29], [-3.53, 3.85, 18.78], [-2.57, 5.75, 20.11], [-2.02, 7.43, 33.23], [1.99, 4.59, 32.04], [-2.22, 9.7, 32.07], [0.18, 8.0, 32.08], [-2.02, 7.43, 30.81], [1.99, 6.72, 30.77], [-4.04, 10.99, 30.76], [-0.17, 6.12, 30.44], [-3.88, 8.75, 30.44], [-0.02, 1.74, 29.69], [-1.03, 8.86, 29.44], [1.12, 7.34, 28.73], [-3.16, 10.37, 28.73], [-1.03, 6.72, 28.32], [-3.02, 8.14, 28.32], [2.98, 6.01, 28.27], [-4.9, 9.46, 27.2], [0.85, 5.41, 27.2], [-1.02, 8.86, 27.08], [3.0, 6.0, 25.93], [-5.14, 5.39, 25.79], [-2.91, 3.78, 25.78], [-1.09, 8.8, 24.7], [-1.05, 2.41, 24.72], [-7.03, 6.74, 24.72], [0.77, 7.53, 24.21], [-2.91, 10.19, 24.28], [2.99, 5.97, 23.56], [-2.0, 7.45, 22.99], [0.11, 5.93, 22.44], [-4.12, 8.95, 22.51], [0.02, 8.2, 22.11], [-1.99, 9.67, 22.21], [-0.04, 1.75, 22.28], [-3.79, 11.05, 20.98], [1.87, 7.03, 20.81], [-4.03, 4.58, 33.23], [-0.02, 1.74, 32.04], [-4.23, 6.86, 32.07], [-1.82, 5.15, 32.08], [-4.03, 4.59, 30.81], [-0.01, 3.87, 30.77], [-6.04, 8.15, 30.76], [-2.17, 3.27, 30.44], [-5.88, 5.9, 30.44], [1.98, 4.59, 29.69], [-3.03, 6.01, 29.44], [-0.89, 4.49, 28.73], [-5.16, 7.52, 28.73], [-3.03, 3.88, 28.32], [-5.03, 5.3, 28.32], [0.98, 3.16, 28.27], [-6.9, 6.61, 27.2], [-1.15, 2.56, 27.2], [-3.02, 6.01, 27.08], [0.96, 3.17, 25.92], [-3.17, 8.25, 25.83], [-0.88, 6.63, 25.83], [-2.98, 6.08, 24.72], [1.02, 5.33, 24.65], [-5.04, 9.56, 24.65], [-1.09, 4.67, 24.32], [-4.86, 7.35, 24.27], [0.99, 3.2, 23.56], [-4.05, 4.57, 23.3], [-1.88, 3.03, 22.68], [-6.18, 6.16, 22.66], [-2.08, 5.22, 22.38], [-4.04, 6.66, 22.26], [1.99, 4.59, 22.08], [-5.9, 8.01, 21.0], [-0.3, 3.83, 21.01]], "relaxed_positions_A": [[-4.01, 7.11, 7.09], [-2.01, 5.74, 8.33], [-2.0, 8.49, 8.33], [-4.01, 4.27, 9.29], [-2.0, 7.12, 10.56], [-0.0, 5.69, 11.64], [-4.01, 2.85, 11.64], [-2.0, 9.96, 12.82], [-4.01, 7.12, 13.97], [-2.05, 5.69, 15.06], [-2.0, 8.62, 15.08], [-3.96, 4.27, 16.3], [-2.09, 7.17, 17.21], [-5.26, 6.02, 19.81], [-4.11, 8.4, 18.46], [-1.84, 9.15, 19.84], [-0.0, 1.42, 7.09], [-6.01, 5.74, 8.33], [-6.01, 8.49, 8.33], [-4.01, 9.96, 9.29], [-6.01, 7.12, 10.56], [-4.01, 5.69, 11.64], [-4.01, 8.54, 11.64], [2.0, 4.27, 12.82], [0.0, 1.42, 13.97], [-5.94, 5.72, 15.3], [1.98, 2.84, 15.1], [-4.04, 9.96, 16.29], [-6.1, 7.02, 17.56], [0.17, 1.64, 19.56], [-0.62, 4.27, 18.75], [1.92, 4.54, 19.41], [-0.0, 7.11, 7.09], [2.0, 5.74, 8.33], [-2.0, 2.79, 8.33], [-0.0, 4.27, 9.29], [2.0, 7.12, 10.56], [-4.01, 11.38, 11.64], [0.0, 2.85, 11.64], [-2.0, 4.27, 12.82], [0.0, 7.12, 13.97], [2.01, 5.67, 15.0], [-1.98, 2.82, 15.14], [0.02, 4.35, 16.17], [-1.94, 2.05, 17.88], [-0.34, 7.01, 19.26], [-3.51, 3.84, 18.85], [-2.52, 5.75, 20.11], [-2.02, 7.42, 33.29], [1.99, 4.58, 32.1], [-2.22, 9.7, 32.14], [0.19, 8.0, 32.14], [-2.02, 7.43, 30.88], [2.0, 6.71, 30.84], [-4.04, 10.99, 30.83], [-0.17, 6.11, 30.51], [-3.87, 8.74, 30.51], [-0.02, 1.73, 29.76], [-1.02, 8.85, 29.51], [1.12, 7.33, 28.8], [-3.16, 10.36, 28.8], [-1.02, 6.72, 28.39], [-3.02, 8.14, 28.39], [2.99, 6.0, 28.34], [-4.89, 9.45, 27.27], [0.85, 5.4, 27.27], [-1.02, 8.85, 27.15], [3.0, 5.99, 25.98], [-5.13, 5.38, 25.83], [-2.91, 3.77, 25.83], [-1.08, 8.77, 24.73], [-1.05, 2.41, 24.76], [-7.01, 6.73, 24.76], [0.8, 7.51, 24.27], [-2.91, 10.18, 24.32], [2.99, 5.97, 23.61], [-2.01, 7.44, 23.06], [0.13, 5.9, 22.52], [-4.14, 8.96, 22.56], [0.01, 8.18, 22.17], [-1.98, 9.63, 22.26], [-0.03, 1.72, 22.33], [-3.77, 11.07, 21.01], [1.88, 6.99, 20.86], [-4.02, 4.58, 33.29], [-0.01, 1.73, 32.1], [-4.22, 6.85, 32.14], [-1.82, 5.15, 32.14], [-4.02, 4.58, 30.88], [-0.0, 3.86, 30.84], [-6.04, 8.14, 30.83], [-2.17, 3.26, 30.51], [-5.88, 5.89, 30.51], [1.99, 4.58, 29.76], [-3.02, 6.0, 29.51], [-0.88, 4.49, 28.8], [-5.16, 7.52, 28.8], [-3.03, 3.87, 28.39], [-5.02, 5.29, 28.39], [0.99, 3.16, 28.34], [-6.89, 6.61, 27.27], [-1.15, 2.55, 27.27], [-3.02, 6.0, 27.15], [0.97, 3.16, 25.96], [-3.16, 8.24, 25.88], [-0.87, 6.62, 25.88], [-2.96, 6.09, 24.76], [1.01, 5.31, 24.69], [-5.03, 9.55, 24.69], [-1.1, 4.66, 24.35], [-4.86, 7.35, 24.3], [0.99, 3.19, 23.58], [-4.03, 4.57, 23.38], [-1.87, 3.01, 22.71], [-6.18, 6.14, 22.71], [-2.07, 5.22, 22.39], [-4.04, 6.64, 22.29], [2.01, 4.6, 22.14], [-5.9, 7.98, 21.05], [-0.25, 3.81, 21.06]], "largest_force_eV_per_A": 0.034}, "notes_on_the_results": {"warnings": ["The joined cell has rearranged, moving an atom of Rh in RhTe by 1.9 Å, and another search could end elsewhere."]}, "run_times": ["structure search with the learned potential PET-MAD and D3 (120 atoms): 423 s on 16 vCPUs (AMD EPYC).", "r²SCAN+rVV10 relaxation of a slab in our DFT code, 7 runs (48 to 120 atoms): 51 to 624 s each on 16 vCPUs (AMD EPYC, Intel Xeon).", "r²SCAN+rVV10 single point of a slab in our DFT code, 7 runs (48 to 120 atoms): 48 to 355 s each on 16 vCPUs (AMD EPYC, Intel Xeon)."]}